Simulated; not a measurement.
{"formula": "IrPdGe2", "space_group": "Pmc2_1", "property": "electric field gradients and quadrupole couplings", "method": {"name": "r²SCAN", "program": "our DFT code", "known_error": "These runs use's own PAW data, which differ from the ground state's."}, "notes": ["The gradients are for atoms at rest. Vzz is the tensor's principal value of largest size. A coupling is the size of eQVzz/h, for the isotope's tabulated quadrupole moment Q (Stone, IAEA, INDC(NDS)-0833, 2021). A site's number counts its element's sites in the structure's order.", "Spin–orbit coupling is left out, which can move the gradients at and beside Ir. In our tests it moved some heavy elements' by next to nothing, and Bi's in Bi₂Se₃ by over half."], "caution": "Some of these results are doubtful; see the notes after them.", "structure": {"cell": {"a": 3.631, "b": 6.266, "c": 5.573}, "sites": [["Ir", "2a", 0, 0.0469, 0], ["Pd", "2b", 0.5, 0.4448, 0.0007], ["Ge", "2a", 0, 0.3246, 0.3134], ["Ge", "2b", 0.5, 0.1599, 0.6926]], "relaxed_in": "r²SCAN", "starting_structure": "a calculated one from the Open Quantum Materials Database"}, "values": {"sites": {"Ir": {"Vzz_1e21_V_per_m2": 11.1, "asymmetry": 0.54, "Vzz_axis": "along a", "isotope": "191Ir", "quadrupole_coupling_size_MHz": 220, "highest_NQR_line_MHz": 115}, "Pd": {"Vzz_1e21_V_per_m2": 4.91, "asymmetry": 0.1, "isotope": "105Pd", "quadrupole_coupling_size_MHz": 78.3, "highest_NQR_line_MHz": 23.4}, "Ge1": {"Vzz_1e21_V_per_m2": -8.73, "asymmetry": 0.25, "isotope": "73Ge", "quadrupole_coupling_size_MHz": 41.4, "highest_NQR_line_MHz": 6.86}, "Ge2": {"Vzz_1e21_V_per_m2": 10.6, "asymmetry": 0.31, "isotope": "73Ge", "quadrupole_coupling_size_MHz": 50.4, "highest_NQR_line_MHz": 8.34}}}, "ground_state": {"method": "r²SCAN", "program": "our DFT code", "energy_above_hull_meV_per_atom": 0, "magnetic_order": "none"}, "notes_on_the_results": {"notes": ["By Löwdin's projections in our DFT code, Ir's d orbitals hold 8.09 electrons, and dxy + dx²−y² − (dxz + dyz)/2 − dz² is −0.12, with z along the axis of Vzz. These counts move charge from anions to cations, so they compare only between sites with like neighbours, and to about 0.03 electron. A positive imbalance makes Vzz more positive, but uneven p orbitals, which aren't counted, often outweigh it.", "The gradient at Pd is what is left of large parts that cancel. In our repeats of gradients over 0.3 × 10²¹ V/m² that passed our other checks, our DFT code's and VASP's sizes differed by over a quarter at 3 of 36 sites of Pd.", "The gradient at Ir is less sure than the known error says.", "At Pd, Ge1 and Ge2, a coarser mesh of k-points may change the gradient by up to a quarter, or by 0.04 × 10²¹ V/m² where it is small."]}, "run_times": {"this_property": ["Our DFT code, r²SCAN single point with electric field gradients (8 atoms, 3,168 k-points): 3.6 min on 4 vCPUs (Intel Xeon).", "Our DFT code, r²SCAN single point with electric field gradients on a coarser k-mesh as a check (8 atoms, 1,456 k-points): 2.1 min on 4 vCPUs (Intel Xeon).", "Our DFT code, r²SCAN single point (8 atoms, 672 k-points): 52 s on 4 vCPUs (AMD EPYC).", "Together these used 27 vCPU-minutes."]}}